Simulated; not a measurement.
{"material": "α-In₂Se₃ (fourfold side up) on α-In₂Se₃ (fourfold side down), antiparallel, at +4% biaxial strain", "series": ["α-In₂Se₃ (fourfold side up) on α-In₂Se₃ (fourfold side down), antiparallel: the biaxial strain changes"], "method": "Plane-wave PAW DFT in VASP, with static nuclei and a dipole correction, for a free-standing stack. It's relaxed in r²SCAN+rVV10 at 380 eV and 9×9 k-points, and again in each of rev-vdW-DF2, optB86b-vdW and LDA, on that method's own lattice. The lattice is the lone layer's, with the stated strain (positive is tensile). HSE06-D3(BJ) gives single points on the r²SCAN+rVV10 structures, at 350 eV and 6×6 k-points. Levels are generalised Kohn–Sham ones, on the mesh and the lines of symmetry, or for HSE06 on its mesh and at the main method's edges and valleys. Spin–orbit coupling is left out unless it's named, and starts with spin were tried in r²SCAN+rVV10. Each layer's type of structure is assumed, and it may never have been made in that form. The whole upper layer is shifted along the cell's long diagonal, and at each shift only its mean place in the plane is held. Each stacking keeps its symmetry, which in the hollows is threefold. Barriers and stresses are read from a Fourier series through those energies and slopes. Real bilayers switch by moving their walls, so the barrier gives no coercive field. Where a gap is closed, or so small that the smearing lets charge cross it, those k-points are too few. So unless a doubt says otherwise, the levels there, and any step and moved electrons, are from single points with 24×24 or 30×30 k-points and a smearing of 0.01 eV. Two hollows whose steps are subtracted share those settings. A stacking's energy is also from those points if both it and the first hollow have one. The structures, modes, binding energies, sliding curves and barriers keep the usual settings. The FFT grids are set by hand, so that compared runs share them, and VASP warns wherever one is under its accurate size.", "definitions": "In the eclipsed stacking the facing anions lie over each other, and the hollow ones are a third and two thirds of the cell's long diagonal from it. A stacking's letters are its planes' sites from the bottom, with capitals for the anions and a space between layers. Two layers are parallel if the sites run the same way from the first plane of each to its second. The binding energy is against the layers alone on the same lattice, per area of one interface, and a spacing is between the facing planes of atoms. The potential's step is the electrostatic potential in the vacuum above less that below, and so is positive where the dipole points up. An electron's vacuum level is that much higher below than above. The polarisation is the dipole per area, which is ε₀ times the step. The moved electrons are those that cross the middle of a gap as the layers are put together.", "known_errors": ["Against measurements, r²SCAN+rVV10's mean absolute error, as a share of their mean, is 16% for the steps of BN's and four dichalcogenides' parallel stacks of 2 to 6 layers (chiefly Wang et al., arXiv:2108.07659, and Cao et al., arXiv:2407.20303; 14 values, mostly too low; 18% in changes between like cases, with 13 of 16 the right way; mark met); 2.8% for a BN bilayer's steps up to 1.7 GPa (arXiv:2609.30491; 5 values, mostly too high; 13% in changes between like cases, with 10 of 10 the right way; mark met); 6% for the splittings at K between the layers of WSe₂ (2 values; 36% in changes between like cases, with 1 of 1 the right way; mark met); 7% for bilayers' shear modes (10 values, mostly too low; 29% in changes between like cases, with 4 of 4 the right way; mark met); 6% for their breathing modes (7 values, mostly too low; 48% in changes between like cases, with 5 of 5 the right way; mark met); 51% for a shear wall's width in WS₂ (Weston et al., arXiv:1911.12664, who don't define it; 1 value, too high; mark missed); 0.3% for hexagonal layers' lattice constants, against their bulk crystals' (11 values, mostly too high; 2.2% in changes between like cases, with 53 of 53 the right way; mark met); 1.6% for the distances between layers' middles, against their bulk crystals' (13 values, mostly too high; 3.4% in changes between like cases, with 67 of 67 the right way; mark met). The marks are our own, and were set beforehand.", "Barriers and binding energies weren't checked against measurements. In an early sample of these bilayers, the bridge's energy differs from the RPA's by 6% (40 cases, and 30% at worst) in r²SCAN+rVV10, and by 77% (40 cases, mostly above, and 124% at worst) in HSE06-D3(BJ). Neither the RPA nor HSE06-D3(BJ) has its own spacings, on which that energy depends steeply.", "The LDA has no long-range dispersion. Its binding energies in an early sample of bilayers differ from r²SCAN+rVV10's by 34% (144 cases, mostly below, and 50% at worst).", "In an early sample, Quantum ESPRESSO differs from VASP by 7% (47 cases, mostly below, and at worst −9.9 against +1.9 mV) in the step, and 11% (56 cases, mostly below, and 18% at worst) in the bridge's energy. Each such percentage is the sum of the differences' sizes over the sum of the values'. A later case can differ by more than the sample's worst.", "A Janus layer's own step differs between the codes through Quantum ESPRESSO's potentials, which were made for PBE. In one MoSSe layer its step is 11% under VASP's with PseudoDojo's and 5% over with SG15's, while harder potentials move VASP's by under 2%.", "Band edges and gaps weren't checked against measurements. These methods' gaps, HSE06's included, are usually under a free layer's quasiparticle gap.", "Sliding needn't be the easiest way out of a hollow, since a layer of this type can also change into its β form. "], "doubts": ["Some of these results are doubtful; see the notes after them."], "layers_from_the_bottom": [{"layer": "α-In₂Se₃ (fourfold side down)", "structure": "of α-In₂Se₃'s type", "r²SCAN+rVV10": {"own_lattice_constant_A": 4.028, "strain_percent": 4.0, "size_of_its_own_step_V": 1.277}}, {"layer": "α-In₂Se₃ (fourfold side up)", "structure": "of α-In₂Se₃'s type", "r²SCAN+rVV10": {"own_lattice_constant_A": 4.028, "strain_percent": 4.0, "size_of_its_own_step_V": 1.277}}], "symmetry": "The two hollow stackings are each other's mirror images, with the same energy and opposite dipoles. So only the first is listed, and the bridge and the eclipsed stacking have no vertical dipole.", "lattice_constant_A": {"r²SCAN+rVV10": 4.189, "rev-vdW-DF2": 4.219, "optB86b-vdW": 4.209}, "binding_energy_in_the_lower_hollow_meV_per_A2": {"r²SCAN+rVV10": 16.4}, "sliding_between_the_hollows": {"change_in_the_step_from_the_first_to_the_second_mV": {"r²SCAN+rVV10": -26.7, "rev-vdW-DF2": -62.8, "optB86b-vdW": -60.3, "HSE06-D3(BJ)": -8.0}, "methods_agree_on_that_change's_sign": "yes", "barrier_from_the_lower_hollow_meV_per_cell": {"r²SCAN+rVV10": 29.53}, "barrier_from_the_lower_hollow_meV_per_A2": {"r²SCAN+rVV10": 1.943}, "largest_shear_stress_out_of_the_lower_hollow_MPa": {"r²SCAN+rVV10": 405.0}}, "lone_wall_between_opposite_domains": {"model": "These are worked out from each method's sliding curve and the layer's stiffness, by the continuum Frenkel–Kontorova model of two flat sheets that share the strain, and not from a cell with a wall in it. A shear wall runs along the slip, and a tensile one across it. The width is the slip over its steepest gradient.", "layer's_C11_and_C12_N_per_m": {"r²SCAN+rVV10": [56.5, 22.7], "rev-vdW-DF2": [49.0, 18.3], "optB86b-vdW": [49.6, 18.8]}, "shear_wall's_energy_eV_per_nm": {"r²SCAN+rVV10": 0.704, "optB86b-vdW": 0.691}, "shear_wall's_width_nm": {"r²SCAN+rVV10": 2.82, "optB86b-vdW": 2.62}, "tensile_wall's_energy_eV_per_nm": {"r²SCAN+rVV10": 1.286, "optB86b-vdW": 1.239}, "tensile_wall's_width_nm": {"r²SCAN+rVV10": 5.15, "optB86b-vdW": 4.7}}, "r²SCAN+rVV10_along_the_long_diagonal": {"energy_meV_per_cell": [126.6, 75.99, 0.0, 15.03, 29.53], "spacing_A": [3.924, 3.325, 2.956, 3.026, 3.122], "potential's_step_mV": [0.0, 24.3, 13.4, 16.5, 0.0]}, "r²SCAN+rVV10_structure_in_the_first_hollow": {"cell_A": [[3.6276, -2.0944, 0.0], [3.6276, 2.0944, 0.0], [0.0, 0.0, 31.0]], "fractional_positions": {"Se": "0.0000 0.0000 0.2411; 0.3333 0.3333 0.3595; 0.0000 0.0000 0.4523; 0.3333 0.3333 0.5477; 0.6667 0.6667 0.6405; 0.3333 0.3333 0.7589", "In": "0.3333 0.3333 0.2783; 0.6667 0.6667 0.4123; 0.0000 0.0000 0.5878; 0.6667 0.6667 0.7217"}}, "notes_on_the_results": {"doubts": ["In rev-vdW-DF2, rev-vdW-DF2 with spin–orbit coupling, optB86b-vdW and LDA the gap in the first hollow is under 0.15 eV, or closed (bands that overlap can show as a negative gap, or as a small positive one). So small a gap is rough, since the k-mesh and the smearing can move it by a few hundredths of an eV or more."]}, "run_times": ["r²SCAN+rVV10 relaxation in VASP, 4 runs (5 atoms): 115 to 255 s each on 8 vCPUs (AMD EPYC, Intel Xeon).", "r²SCAN+rVV10 relaxation in VASP, 9 runs (5 to 10 atoms): 332 to 2,396 s each on 16 vCPUs (AMD EPYC, Intel Xeon).", "r²SCAN+rVV10 single point and bands in VASP (10 atoms): 224 s on 16 vCPUs (AMD EPYC).", "r²SCAN+rVV10 single points in VASP (10 atoms): 865 s on 16 vCPUs (AMD EPYC).", "rev-vdW-DF2 relaxation in VASP, 7 runs (5 to 10 atoms): 134 to 478 s each on 8 vCPUs (AMD EPYC).", "rev-vdW-DF2 relaxation in VASP, 3 runs (10 atoms): 348 to 1,164 s each on 16 vCPUs (AMD EPYC).", "rev-vdW-DF2 single point and bands in VASP (10 atoms): 231 s on 16 vCPUs (AMD EPYC).", "rev-vdW-DF2 single point and bands with spin–orbit coupling in VASP, 2 runs (10 atoms): 1,047 to 1,319 s each on 32 vCPUs (AMD EPYC).", "rev-vdW-DF2 single point and bands in VASP (10 atoms): 120 s on 32 vCPUs (Intel Xeon).", "rev-vdW-DF2 single points in VASP (10 atoms): 520 s on 8 vCPUs (AMD EPYC).", "optB86b-vdW relaxation in VASP, 7 runs (5 to 10 atoms): 117 to 392 s each on 8 vCPUs (AMD EPYC, Intel Xeon).", "optB86b-vdW relaxation in VASP, 3 runs (10 atoms): 650 to 809 s each on 16 vCPUs (AMD EPYC).", "optB86b-vdW single point and bands in VASP (10 atoms): 314 s on 16 vCPUs (AMD EPYC).", "optB86b-vdW single point and bands in VASP (10 atoms): 170 s on 32 vCPUs (Intel Xeon).", "optB86b-vdW single points in VASP (10 atoms): 633 s on 8 vCPUs (AMD EPYC).", "LDA relaxation in VASP, 7 runs (5 to 10 atoms): 37 to 329 s each on 8 vCPUs (AMD EPYC).", "LDA relaxation in VASP, 3 runs (10 atoms): 406 to 680 s each on 16 vCPUs (AMD EPYC).", "LDA single point and bands in VASP (10 atoms): 132 s on 16 vCPUs (AMD EPYC).", "LDA single point and bands in VASP (10 atoms): 168 s on 32 vCPUs (Intel Xeon).", "LDA single points in VASP (10 atoms): 449 s on 8 vCPUs (Intel Xeon).", "HSE06-D3(BJ) single point in VASP, 3 runs (10 atoms): 841 to 1,315 s each on 32 vCPUs (AMD EPYC, Intel Xeon).", "r²SCAN+rVV10 single points with spin in VASP (10 atoms): 721 s on 16 vCPUs (AMD EPYC).", "r²SCAN+rVV10 single points of the layers, together and alone, in VASP (10 atoms): 367 s on 16 vCPUs (AMD EPYC)."]}